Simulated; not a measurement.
{"formula": "C16H16N2O", "space_group": "P-1", "property": "orbital make-up of the electronic states", "method": {"name": "r²SCAN+rVV10, with Löwdin's projections of the states", "program": "our DFT code", "known_error": "In our tests on 61 crystals, our DFT code and VASP agreed within 0.05 eV on a centre and 1 point on a share nine times in ten, but another choice of orbitals often changes a share by 10 to 60% of itself, and typically moves a centre by 0.1 eV, or by 0.3 for an early metal's d and 0.7 for a metal's p."}, "notes": ["Our DFT code projects the states on free atoms' orbitals, made orthogonal by Löwdin's method, and our own script averages over energy, so counts and shares are approximate.", "A shell's centre is the mean energy of the middle 80% of its filled states, over all its element's atoms, and its marks are the means around their 10% and 90% points. Its count includes its share of the bonds, so a formally empty shell has one too.", "Energies are from the valence-band top, and states are counted down to −12 eV. A shell may have gaps between its marks, so its centre is a mean and needn't be a level. Weight in a distant band can pull a mark far out, and the centre too.", "The shares of the highest filled and the lowest empty state are means over any states that are degenerate with them. Those within 0.3 eV can differ, since a flatter band nearby can outweigh that state.", "The rest of the states lies in shells that aren't named, such as most elements' outer s, or in no orbital, as between the atoms.", "The remaining notes are on the crystal's structure and ground state.", "In a crystal of molecules, the gap in r²SCAN+rVV10 was typically 35 to 45% narrower than by G₀W₀ in our tests."], "caution": "Some of these results are doubtful; see the notes after them.", "structure": {"cell": {"a": 8.26, "b": 8.521, "c": 9.87, "alpha": 88.21, "beta": 72.92, "gamma": 65.44}, "sites": [["C", "2i", 0.0158, 0.2393, 0.4758], ["C", "2i", 0.0785, 0.1118, 0.8237], ["C", "2i", 0.0823, 0.1385, 0.5792], ["C", "2i", 0.1267, 0.201, 0.334], ["C", "2i", 0.1446, 0.3782, 0.7825], ["C", "2i", 0.1626, 0.2306, 0.8532], ["C", "2i", 0.2137, 0.7092, 0.2284], ["C", "2i", 0.2229, 0.4846, 0.8115], ["C", "2i", 0.2613, 0.9961, 0.5373], ["C", "2i", 0.258, 0.1924, 0.9543], ["C", "2i", 0.3033, 0.0629, 0.2927], ["C", "2i", 0.321, 0.4439, 0.9098], ["C", "2i", 0.3224, 0.8822, 0.6411], ["C", "2i", 0.3388, 0.2973, 0.9814], ["C", "2i", 0.369, 0.9606, 0.3938], ["C", "2i", 0.4844, 0.709, 0.5976], ["H", "2i", 0.0176, 0.899, 0.0771], ["H", "2i", 0.0697, 0.4103, 0.7046], ["H", "2i", 0.076, 0.2803, 0.2544], ["H", "2i", 0.1211, 0.6517, 0.4932], ["H", "2i", 0.2073, 0.6007, 0.758], ["H", "2i", 0.229, 0.5749, 0.2223], ["H", "2i", 0.2896, 0.7226, 0.2975], ["H", "2i", 0.2761, 0.7366, 0.1222], ["H", "2i", 0.2702, 0.0778, 0.0093], ["H", "2i", 0.3906, 0.0338, 0.1827], ["H", "2i", 0.381, 0.5288, 0.9302], ["H", "2i", 0.3857, 0.276, 0.4483], ["H", "2i", 0.4163, 0.2644, 0.058], ["H", "2i", 0.4695, 0.6374, 0.5156], ["H", "2i", 0.5056, 0.8517, 0.3609], ["H", "2i", 0.4951, 0.6359, 0.6894], ["O", "2i", 0.2686, 0.8408, 0.8802], ["N", "2i", 0.0207, 0.8354, 0.2796], ["N", "2i", 0.2309, 0.9318, 0.7774]], "relaxed_in": "r²SCAN+rVV10", "starting_structure": "a measured one from the Crystallography Open Database"}, "values": {"filled_shells": {"C 2p": {"electrons_per_atom": 2.8, "centre_eV": -5.63, "lower_mark_eV": -9.9, "upper_mark_eV": -1.9}, "H 1s": {"electrons_per_atom": 0.7, "centre_eV": -6.27, "lower_mark_eV": -10.0, "upper_mark_eV": -3.9}, "O 2p": {"electrons_per_atom": 4.6, "centre_eV": -3.27, "lower_mark_eV": -8.0, "upper_mark_eV": -0.6}, "N 2p": {"electrons_per_atom": 2.8, "centre_eV": -6.13, "lower_mark_eV": -10.1, "upper_mark_eV": -0.7}}, "shares_within_0.3_eV_of_the_valence_band_top_percent": {"C 2p": 46, "N 2p": 28, "O 2p": 20, "H 1s": 4, "the rest": 3}, "shares_within_0.3_eV_of_the_conduction_band_bottom_percent": {"C 2p": 60, "N 2p": 21, "O 2p": 12, "H 1s": 3, "the rest": 4}, "shares_of_the_highest_filled_state_percent": {"C 2p": 46, "N 2p": 28, "O 2p": 19, "H 1s": 3, "the rest": 3}, "shares_of_the_lowest_empty_state_percent": {"C 2p": 59, "N 2p": 21, "O 2p": 13, "H 1s": 3, "the rest": 4}}, "ground_state": {"method": "r²SCAN+rVV10", "program": "our DFT code", "energy_above_hull_meV_per_atom": 214, "magnetic_order": "none"}, "notes_on_the_results": {"notes": ["What a shell has below the lowest energy that is counted, as in the 2s bands of N, O and F, is left out, so its count can be short. That limit may run through a band here, so the marks and centres of N 2p may depend on it.", "The remaining notes are on the crystal's structure and ground state.", "Its volume ends 6% smaller than in the measured structure from which it began. The calculation leaves out thermal and zero-point expansion."]}, "run_times": {"this_property": ["Our DFT code, r²SCAN+rVV10 single point with density of states (70 atoms, 48 k-points, 384-point k-mesh for the density of states): 2.6 min on 16 vCPUs (AMD EPYC)."]}}